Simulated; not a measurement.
{"subject": "Diffusion of one Al adatom on Si(111), with one Cl on each top Si atom", "series": ["Adatoms on Si(111), with one Cl on each top Si atom, in which the adatom changes"], "substrate": "The cell has Cl₉H₉Si₅₄ and one adatom, in 11.53 × 11.53 Å at 120°, and is 26.1 Å high. The slab was cut from the bulk crystal, with 3 bilayers and an H-capped back. The lowest bilayer and its H are held. Its lattice constants are r²SCAN+rVV10's. The clean slab was relaxed in each semilocal method, also from one random shake, which found nothing lower by over 0.02 eV.", "method": {"r²SCAN+rVV10": "Plane-wave PAW in the DFT code, with a cutoff of 510 eV (the middle of a smooth one), 2 × 2 k-points centred on Γ, Gaussian smearing of 0.01 eV extrapolated to zero, and a dipole correction. Spin is collinear, with a free moment. Each site and saddle is converged to 0.03 eV/Å on DFT's own forces, and each saddle's DFT curvature along its path is negative or nearly zero, unless a doubt says otherwise. Forces had an SCF tolerance of 1e-6 eV an atom, which is looser than the default. Each energy had the default, and the program's search for lower electronic states.", "rev-vdW-DF2": "Converged in the same way in the same cell, with a cutoff of 510 eV. Its points began at r²SCAN+rVV10's, and it had no search of its own for other sites or paths.", "PBEsol": "Converged in the same way in the same cell, with a cutoff of 510 eV. Its points began at r²SCAN+rVV10's, and it had no search of its own for other sites or paths.", "HSE06+D3(BJ)": "Single points on r²SCAN+rVV10's structures, at 510 eV, with the search for lower electronic states. D3 has its published weights, under which its coefficients can jump along a path, so the barriers are HSE06's without it. Only each route's highest saddle was repeated.", "search": "The learned potential PET-MAD-S v1.6.0, corrected to this case's 15 r²SCAN+rVV10 points, proposed the structures. From 8 unlike places it found 2 sites and traced 1 path between sites. Exchange with the surface's atoms isn't covered. Every energy here is DFT's, but which sites a saddle joins, and the stability of each point in other directions, rest on that corrected potential. Two uncorrected potentials also relaxed starts on and between the surface's caps, and gave no new low site. Routes that stop at a minimum beneath the surface weren't sought.", "left_out": "The energies have no zero-point or thermal part, and no spin–orbit coupling. The cell is neutral, and the surface has no defects but those named."}, "known_errors": ["Against 87 measured barriers on flat faces, mostly of metals, r²SCAN+rVV10's median error is 26% (0.08 eV), more often too high than too low, which misses our mark of 20%. Between cases that share an adatom or a substrate and differ by over 0.1 eV, it has the right order in 169 of 186 pairs, with a mean error of 47% of the mean difference. The measurements have errors too, and those of different laboratories sometimes differ severalfold. Only 9 of them aren't on metals (Ge(001), Si(001), TiO2(110), graphene), and there the median error is 31% (0.09 eV), or 26% in PBEsol.", "Against 26 measured adsorption energies of metal atoms, nearly all on metals, r²SCAN+rVV10's median error is 26% (0.53 eV; always guessing the measured median gives 15%), and it binds too strongly in 21. That misses our mark of 10%.", "A harder search from other starts, begun on another potential, was made for 19 random cases of this sort (4 slower ones, on the less symmetric faces above all, had not ended, and may do worse). It changed 1 of 18 barriers by over 0.03 eV (+0.12 eV), and 3 more had a value in only one of the searches. Rearranged structures are only met by chance, and it met one over 0.1 eV below the usual search's lowest in 4 of those cases. In one its lowest site was 0.1 eV (3%) lower.", "Thicker or wider slabs of this sort weren't tried with an adatom."], "meanings": "An adsorption energy is from the clean slab and the free atom, and is negative where the atom binds. A barrier for hopping is the highest saddle on the lowest route that was found from the adatom's lowest site to a copy of it, less that site's energy. A structure counts as rearranged, and not as a site, if an atom of the slab has left its place, or if the adatom lies over 2 Å below where it would touch the slab from above (by covalent radii). The capping Cl isn't counted in that height, so a site may lie between the caps or under them. At a site no such Cl has come off the slab.", "doubts": ["Some of these results are doubtful; see the notes after them."], "energies_eV": {"barrier for hopping, in the easiest direction": {"r²SCAN+rVV10": 0.143, "rev-vdW-DF2": 0.134, "PBEsol": 0.185, "HSE06": 0.143}, "adsorption energy": {"r²SCAN+rVV10": -1.554, "rev-vdW-DF2": -1.7, "PBEsol": -1.981, "HSE06+D3(BJ)": -1.643}}, "agreement_between_methods": ["The barrier for hopping spans 0.051 eV among these 4 methods, or 34% of their mean size.", "The adsorption energy spans 0.427 eV among these 4 methods, or 25% of their mean size.", "They agree on the sign of each energy that more than one of them gives."], "rates_per_second": {"about": "At 25, 100, 250 and 400 °C, for crossing one copy of that saddle from the site that its barrier counts from, by transition-state theory with no tunnelling or recrossing. Every method takes r²SCAN+rVV10's prefactors, which treat the adatom alone, on a held slab, as a quantum harmonic oscillator. The prefactors haven't been checked against measurements, and an error of 0.1 eV in a barrier changes a rate 49-fold at 25 °C and 5.6-fold at 400 °C.", "hopping, in the easiest direction": {"prefactor": "2.8e12, 2.8e12, 2.8e12, 2.7e12 (from vibrations of 3.7, 3.7 and 5.5 THz at the site, and 4.8 and 5.8 THz across the saddle)", "note": "The barrier is under 3 kT from 250 °C in rev-vdW-DF2, and from 400 °C in r²SCAN+rVV10 and HSE06. The motion is then no longer by separate hops, and the rate is only a scale.", "r²SCAN+rVV10": "1.1e10, 3.2e10, 1.2e11, 2.3e11", "rev-vdW-DF2": "1.5e10, 4.3e10, 1.4e11, 2.7e11", "PBEsol": "2.1e9, 8.7e9, 4.5e10, 1.1e11", "HSE06": "1.1e10, 3.2e10, 1.2e11, 2.3e11", "fastest_over_slowest": "7.3, 4.9, 3.1, 2.4"}}, "routes_in_r²SCAN+rVV10": {"barrier for hopping, in the easiest direction": "Routes of this height span the whole plane. On the corrected potential one of them has 2 moves, of 2.2 and 2.2 Å, and advances by (3.8, 0.0) Å."}, "sites_and_saddles_in_r²SCAN+rVV10": {"lowest site": {"nearest_neighbours_A": "3 Cl at 2.61", "height_over_the_clean_slab's_outermost_atom_A": 1.43, "most_displaced_atom_of_the_slab": "Si, by 0.14 Å", "adatom's_Hirshfeld_moment_muB": 0.0, "cell's_moment_muB": 0.5, "atoms_around_the_adatom_A": "Al 0.00 0.00 0.00; Cl 0.00 2.16 -1.46; Cl -1.87 -1.08 -1.46; Cl 1.87 -1.08 -1.46; Si 1.92 -1.11 -3.63; Si 0.00 2.22 -3.63; Si -1.92 -1.11 -3.63"}, "saddle of the hop": {"energy_over_the_lowest_site_eV": 0.143, "nearest_neighbours_A": "2 Cl at 2.51", "height_over_the_clean_slab's_outermost_atom_A": 1.53, "most_displaced_atom_of_the_slab": "Si, by 0.18 Å", "adatom's_Hirshfeld_moment_muB": 0.0, "cell's_moment_muB": 0.5, "adatom's_rough_share_of_the_motion_along_the_path": 0.95, "atoms_around_the_adatom_A": "Al 0.00 0.00 0.00; Cl -0.94 -1.71 -1.58; Cl 1.01 1.67 -1.58; Cl -2.76 1.59 -1.54; Cl 2.82 -1.63 -1.54; Si -0.94 -1.68 -3.77; Si 0.99 1.65 -3.77"}, "other site 1": {"energy_over_the_lowest_site_eV": 0.028, "nearest_neighbours_A": "3 Cl at 2.63", "height_over_the_clean_slab's_outermost_atom_A": 1.44, "most_displaced_atom_of_the_slab": "Si, by 0.14 Å", "adatom's_Hirshfeld_moment_muB": 0.0, "cell's_moment_muB": 0.5, "atoms_around_the_adatom_A": "Al 0.00 0.00 0.00; Cl 0.00 -2.18 -1.47; Cl -1.88 1.09 -1.47; Cl 1.89 1.09 -1.47; Si -1.91 1.11 -3.63; Si 0.00 -2.21 -3.63; Si 1.92 1.11 -3.63"}}, "clean_surface": {"band_edges_on_a_Γ_centred_3x3_mesh_from_the_vacuum_eV": {"r²SCAN+rVV10": [-5.93, -4.74], "HSE06+D3(BJ)": [-6.26, -4.64]}, "the_same_at_the_k_points_of_the_adatom's_runs,_which_can_miss_the_edges": {"r²SCAN+rVV10": [-5.93, -4.74], "HSE06+D3(BJ)": [-6.26, -4.64]}}, "free_atom": {"moment_muB": {"r²SCAN+rVV10": 1.0, "rev-vdW-DF2": 1.0, "PBEsol": 1.0, "HSE06+D3(BJ)": 1.0}}, "notes_on_the_results": {"doubts": ["In r²SCAN+rVV10 the lowest site, saddle of the hop and other site 1 have partly filled or nearly touching levels, so the energy and moment there may depend on the cell and the k-mesh, and no polaron was sought.", "For the lowest site and saddle of the hop, the program warned in HSE06+D3(BJ) that the state's uneven filling of the k-points may be an artefact of exact exchange.", "In HSE06+D3(BJ) the lowest site and saddle of the hop have partly filled or nearly touching levels, so the energy and moment there may depend on the cell and the k-mesh, and no polaron was sought."]}, "run_times": ["r²SCAN+rVV10 relaxation of a clean slab (72 atoms): 63 s on 16 vCPUs (AMD EPYC).", "search for sites and paths on the learned potential PET-MAD-S v1.6.0 (73 atoms): 51 s on 8 vCPUs (Intel Xeon).", "r²SCAN+rVV10 single points that steer the search in the DFT code, 5 runs (73 atoms): 50 to 155 s each on 16 vCPUs (AMD EPYC, Intel Xeon).", "search for sites and paths on the learned potential PET-MAD-S v1.6.0, corrected to the DFT points so far, 2 runs (73 atoms): 206 to 218 s each on 8 vCPUs (AMD EPYC, Intel Xeon).", "r²SCAN+rVV10 points that settle a minimum, and its search for lower states, in the DFT code, 2 runs (73 atoms): 197 to 386 s each on 16 vCPUs (AMD EPYC, Intel Xeon).", "r²SCAN+rVV10 points that settle a saddle, and its search for lower states, in the DFT code (73 atoms): 219 s on 16 vCPUs (AMD EPYC).", "search for sites between the caps, on the learned potential PET-MAD-S v1.6.0 (73 atoms): 41 s on 16 vCPUs (Intel Xeon).", "search for sites between the caps, on the learned potential PET-OMat-S v1.0.0 (73 atoms): 49 s on 16 vCPUs (AMD EPYC).", "r²SCAN+rVV10 single point of a clean slab, with the search for lower states, in the DFT code (72 atoms): 93 s on 16 vCPUs (AMD EPYC).", "r²SCAN+rVV10 states of a free atom in the DFT code (1 atoms): 249 s on 8 vCPUs (AMD EPYC).", "r²SCAN+rVV10 single point of a clean slab, for its band edges, in the DFT code (72 atoms): 9 s on one H200.", "r²SCAN+rVV10 single points for the adatom's vibrations in the DFT code, 2 runs (73 atoms): 98 to 192 s each on 16 vCPUs (Intel Xeon).", "rev-vdW-DF2 relaxation of a clean slab, 2 runs (72 atoms): 29 to 135 s each on 16 vCPUs (AMD EPYC).", "rev-vdW-DF2 single point of a clean slab, with the search for lower states, in the DFT code (72 atoms): 70 s on 16 vCPUs (AMD EPYC).", "rev-vdW-DF2 states of a free atom in the DFT code (1 atoms): 164 s on 8 vCPUs (AMD EPYC).", "rev-vdW-DF2 points that settle a minimum, and its search for lower states, in the DFT code, 2 runs (73 atoms): 113 to 215 s each on 16 vCPUs (Intel Xeon).", "rev-vdW-DF2 points that settle a saddle, and its search for lower states, in the DFT code (73 atoms): 175 s on 16 vCPUs (Intel Xeon).", "PBEsol relaxation of a clean slab, 2 runs (72 atoms): 15 to 85 s each on 16 vCPUs (AMD EPYC).", "PBEsol single point of a clean slab, with the search for lower states, in the DFT code (72 atoms): 77 s on 16 vCPUs (AMD EPYC).", "PBEsol states of a free atom in the DFT code (1 atoms): 78 s on 8 vCPUs (AMD EPYC).", "PBEsol points that settle a minimum, and its search for lower states, in the DFT code, 2 runs (73 atoms): 94 to 131 s each on 16 vCPUs (AMD EPYC, Intel Xeon).", "PBEsol points that settle a saddle, and its search for lower states, in the DFT code (73 atoms): 156 s on 16 vCPUs (Intel Xeon).", "HSE06+D3(BJ) single point of a clean slab, with the search for lower states, in the DFT code (72 atoms): 25 s on one H200.", "HSE06+D3(BJ) states of a free atom in the DFT code (1 atoms): 80 s on 8 vCPUs (AMD EPYC).", "HSE06+D3(BJ) single point of a clean slab, for its band edges, in the DFT code (72 atoms): 11 s on one H200.", "HSE06+D3(BJ) single points, with the search for lower states, in the DFT code (73 atoms): 35 s on one H100."]}